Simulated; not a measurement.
{"formula": "K2Se2", "space_group": "P-62m", "property": "Seebeck coefficient against doping and temperature", "of": {"carriers": "electrons"}, "method": {"name": "Boltzmann equation at a constant relaxation time, on r²SCAN's bands with spin–orbit coupling and without rVV10", "program": "The DFT code and BoltzTraP2 26.3.1", "known_error": "In our tests on 18 doped crystals with gaps under 1 eV in r²SCAN, it missed 76 measured coefficients by 24 μV/K in the median, and nine in ten by under 100."}, "notes": ["BoltzTraP2 interpolated the bands from 185 k-points that symmetry leaves distinct, and misses further points near the edges by about 1 meV.", "Each mass is that of one parabolic band with as many electrons and the same conductivity or Seebeck coefficient. Those are of the electrons alone, and count the undoped crystal's own among them.", "While one sign of carrier conducts, the coefficient depends on how the relaxation time changes with energy, and not on its length. The second set of values has scattering in proportion to the density of states, which in doped crystals missed measurements by more, nearly always falling short, and sometimes had the wrong sign.", "Doping only moves the Fermi level in the static crystal's bands, which is crude at 10²¹ per cm³. Phonon drag and polarons are left out, and whether the crystal can be so doped or so heated isn't calculated."], "caution": "Some of these results are doubtful; see the notes after them.", "values": {"net_doping_per_cm3": [1e+18, 1e+19, 1e+20, 1e+21], "seebeck_coefficient_microvolt_per_K": {"300 K": [-501, -307, -144, -68], "600 K": [-630, -433, -249, -105], "900 K": [-588, -497, -306, -129]}, "seebeck_coefficient_with_scattering_by_density_of_states_microvolt_per_K": {"300 K": [-429, -236, -78, -44], "600 K": [-538, -342, -163, -94], "900 K": [-556, -424, -241, -130]}, "seebeck_coefficient_by_axis_microvolt_per_K": {"a": {"300 K": [-468, -272, -96, -3], "600 K": [-545, -348, -156, -6], "900 K": [-151, -382, -199, -22]}, "c": {"300 K": [-504, -310, -148, -69], "600 K": [-635, -438, -253, -106], "900 K": [-611, -501, -309, -130]}}, "conductivity_over_relaxation_time_1e18_per_ohm_m_s": {"300 K": [0.073, 0.72, 7.0, 63], "600 K": [0.068, 0.68, 6.7, 62], "900 K": [0.097, 0.65, 6.4, 61]}, "conductivity_over_relaxation_time_by_axis_1e18_per_ohm_m_s": {"a": {"300 K": [0.0096, 0.094, 0.73, 1.4], "600 K": [0.0057, 0.056, 0.46, 1.3], "900 K": [0.0071, 0.035, 0.3, 1.1]}, "c": {"300 K": [0.2, 2.0, 20, 190], "600 K": [0.19, 1.9, 19, 180], "900 K": [0.28, 1.9, 19, 180]}}, "undoped_seebeck_coefficient_microvolt_per_K": {"600 K": -616, "900 K": -484}, "undoped_seebeck_coefficient_with_scattering_by_density_of_states_microvolt_per_K": {"600 K": -703, "900 K": -528}, "undoped_seebeck_coefficient_by_axis_microvolt_per_K": {"a": {"600 K": 185, "900 K": 186}, "c": {"600 K": -712, "900 K": -538}}, "undoped_conductivity_over_relaxation_time_1e18_per_ohm_m_s": {"600 K": 0.0015, "900 K": 0.059}, "undoped_conductivity_over_relaxation_time_by_axis_1e18_per_ohm_m_s": {"a": {"600 K": 0.00024, "900 K": 0.0067}, "c": {"600 K": 0.004, "900 K": 0.17}}, "undoped_carriers_of_each_sign_per_cm3": {"600 K": 1.8e+16, "900 K": 7.7e+17}, "fermi_level_above_the_conduction_band_bottom_eV": {"300 K": [-0.08, -0.02, 0.07, 0.24], "600 K": [-0.23, -0.11, 0.02, 0.22], "900 K": [-0.38, -0.23, -0.04, 0.21]}, "conductivity_mass_in_electron_masses": {"300 K": [0.39, 0.39, 0.4, 0.45], "600 K": [0.41, 0.41, 0.42, 0.45], "900 K": [0.43, 0.43, 0.44, 0.46]}, "seebeck_mass_in_electron_masses": {"300 K": [1.1, 1.1, 1.2, 2.3], "600 K": [1.4, 1.5, 1.6, 1.9], "900 K": [1.6, 1.6, 1.6, 1.6]}, "highest_power_factor_over_relaxation_time_1e10_W_per_m_K2_s": {"300 K": 30, "600 K": 71, "900 K": 110}, "doping_at_that_power_factor_per_cm3": {"300 K": 9e+20, "600 K": 7e+20, "900 K": 7e+20}, "seebeck_coefficient_at_that_power_factor_microvolt_per_K": {"300 K": -72, "600 K": -124, "900 K": -155}, "with_a_coefficient_of_at_least_100_microvolt_per_K": {"highest_power_factor_over_relaxation_time_1e10_W_per_m_K2_s": {"300 K": 19}, "doping_at_that_power_factor_per_cm3": {"300 K": 3e+20}, "seebeck_coefficient_at_that_power_factor_microvolt_per_K": {"300 K": -101}}, "gap_of_these_bands_eV": 0.92}, "structure": {"cell": {"a": 8.842, "c": 5.995}, "sites": [["K", "3f", 0.3146, 0, 0], ["K", "3g", 0.6489, 0, 0.5], ["Se", "2e", 0, 0, 0.2994], ["Se", "4h", "1/3", "2/3", 0.2019]], "relaxed_in": "r²SCAN+rVV10", "starting_structure": "a calculated one from the Materials Project"}, "ground_state": {"method": "r²SCAN+rVV10", "program": "dft", "energy_above_hull_meV_per_atom": 0, "magnetic_order": "none"}, "notes_on_the_results": {"notes": ["The undoped crystal's own electrons and holes change the coefficient by 10 μV/K or more up to 10¹⁸ per cm³ at 900 K, and the second set's often at heavier doping and lower temperature too. Those values hang on the gap, and on giving electrons and holes the same relaxation time. r²SCAN usually makes a gap too narrow. HSE06 gives these bands a gap of 1.54 eV.", "The bands have a gap of 0.92 eV, against a gap of 1.04 eV without spin–orbit coupling.", "Within 0.3 eV of their bottom, the conduction bands have minima at A (one valley), at A (one valley, 0.19 eV higher), at H (2 valleys, in one spin–orbit branch, 0.19 eV higher) and at L (one valley, 0.23 eV higher). Valleys with a barrier of under 15 meV between them count as one. Where the coupling parts the spins, a valley that is named for a point may lie beside it.", "The undoped values hang on the gap, and the coefficient above all on the assumption that electrons and holes have the same relaxation time. At 600 K they hold only for a perfect crystal, since a real one's defects can outnumber so few carriers. At 300 K the gap is too wide for the sums to give them.", "The values without an axis are for grains of all orientations side by side. It can conduct under 5% as well in the plane of a and b as it does at best, so the coefficient there is of little use, and a few carriers of the other sign can set it.", "The highest power factor is sought among the dopings of 10¹⁷ to 10²¹ per cm³ that give the coefficient the carriers' own sign, and leave the Fermi level within 0.5 eV of the gap. At 300 K its coefficient is under 100 μV/K in size, so the carriers' own conduction of heat would leave a poor thermoelectric.", "The remaining notes are on the crystal's structure and ground state.", "At its size, the gap in r²SCAN+rVV10 is typically 20 to 40% too narrow, by our tests, and can be under half the real one."]}, "run_times": {"this_property": ["r²SCAN single point, 2 runs (12 atoms): 17 s (36 k-points) and 29 s (175 k-points) on 4 vCPUs (AMD EPYC).", "r²SCAN single point with band energies (12 atoms, 36 k-points, bands at 45 k-points): 12 s on 16 vCPUs (AMD EPYC).", "r²SCAN single point with band energies, 2 runs (12 atoms, 36 k-points): 18 s (bands at 6 k-points) and 22 s (bands at 12 k-points) on 4 vCPUs (AMD EPYC).", "r²SCAN+SOC single point with band energies, 3 runs (12 atoms, 36 k-points): from 22 s (bands at 20 k-points) to 75 s (bands at 97 k-points) on 16 vCPUs (AMD EPYC), summing to 2.8 min.", "BoltzTraP2, band interpolation and Boltzmann transport (12 atoms, 18 bands, 185 irreducible k-points): 4 s on 4 vCPUs (Intel Xeon).", "BoltzTraP2, band interpolation and search for valleys (12 atoms, 18 bands, 185 irreducible k-points): 3 s on 4 vCPUs (Intel Xeon).", "Together these used 53 vCPU-minutes."]}}